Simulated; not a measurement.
{"formula": "Sc2Cu3Si", "space_group": "P6_3/mmc", "property": "orbital make-up of the electronic states", "method": {"name": "r²SCAN, with Löwdin's projections of the states", "program": "our DFT code", "known_error": "In our tests on 61 crystals, our DFT code and VASP agreed within 0.05 eV on a centre and 1 point on a share nine times in ten, but another choice of orbitals often changes a share by 10 to 60% of itself, and typically moves a centre by 0.1 eV, or by 0.3 for an early metal's d and 0.7 for a metal's p."}, "notes": ["Our DFT code projects the states on free atoms' orbitals, made orthogonal by Löwdin's method, and our own script averages over energy, so counts and shares are approximate.", "A shell's centre is the mean energy of the middle 80% of its filled states, over all its element's atoms, and its marks are the means around their 10% and 90% points. Its count includes its share of the bonds, so a formally empty shell has one too.", "Energies are from the Fermi level, and states are counted down to −12 eV, or −17 for Sc 3d and Si 3p. A shell may have gaps between its marks, so its centre is a mean and needn't be a level. Weight in a distant band can pull a mark far out, and the centre too.", "Densities of states are of both spins, and are converged to about 5%, except beside narrow peaks and in dips. Those at the Fermi level are averaged over about 0.1 eV, so beside a steep edge they take in its tail.", "The rest of the states lies in shells that aren't named, such as most elements' outer s, or in no orbital, as between the atoms. Most metals' empty p shells aren't projected on, so their neighbours' counts and shares take in part of that weight.", "The d shell of Sc is wide enough to take in part of the neighbours' states, so its weight in the filled states and at the Fermi level can be too high."], "values": {"filled_shells": {"Sc 3d": {"electrons_per_atom": 2.0, "centre_eV": -2.18, "lower_mark_eV": -5.4, "upper_mark_eV": -0.3}, "Cu 3d": {"electrons_per_atom": 9.7, "centre_eV": -3.63, "lower_mark_eV": -4.7, "upper_mark_eV": -2.5}, "Si 3p": {"electrons_per_atom": 3.6, "centre_eV": -3.65, "lower_mark_eV": -6.4, "upper_mark_eV": -1.1}}, "states_at_the_fermi_level_per_eV_per_atom": 0.51, "mean_states_per_eV_per_atom_in_ranges_from_the_fermi_level": {"−1.5 to 0 eV": 0.45, "−0.3 to 0 eV": 0.43, "0 to 0.3 eV": 0.63, "0 to 1.5 eV": 0.75}, "shares_at_the_fermi_level_percent": {"Sc 3d": 59, "Cu 3d": 10, "Si 3p": 5, "the rest": 25}, "states_at_the_fermi_level_per_eV_per_atom_of_its_element": {"Sc 3d": 0.91, "Cu 3d": 0.1, "Si 3p": 0.16}}, "structure": {"cell": {"a": 5.078, "c": 7.897}, "sites": [["Sc", "4f", "1/3", "2/3", 0.0508], ["Cu", "6h", 0.8316, 0.6632, 0.25], ["Si", "2a", 0, 0, 0]], "relaxed_in": "r²SCAN", "starting_structure": "a calculated one from the Alexandria database"}, "ground_state": {"method": "r²SCAN", "program": "our DFT code", "energy_above_hull_meV_per_atom": 8, "magnetic_order": "none"}, "notes_on_the_results": {"notes": ["Within 1.5 eV of the Fermi level the density of states, per eV and atom and averaged over about 0.1 eV, is highest (1.18) at +0.75 eV. It stays above half of that from +0.08 to +1.23 eV. Within 1.5 eV of the Fermi level it is lowest (0.20) at −1.20 eV."]}, "run_times": {"this_property": ["Our DFT code, r²SCAN single point with density of states (12 atoms, 320 k-points, 2,025-point k-mesh for the density of states): 17 s on 16 vCPUs (AMD EPYC)."]}}